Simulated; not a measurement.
{"formula": "CuPd5Te8", "space_group": "F-43m", "property": "Bader charges", "method": {"name": "r²SCAN+rVV10, with Bader's analysis of the density", "program": "our DFT code", "known_error": "In our tests on over 100 crystals, our DFT code's and VASP's mean charges of an element differed by 0.01 e in the median, and by about 0.3 e at most, in perchlorates, where our DFT code's match a calculation with all the electrons."}, "notes": ["Sites are numbered by element in the order of the structure's list, and are given only where an element's atoms differ by 0.05 e or more.", "A Bader charge is not an oxidation state: in a salt it's usually smaller, and in an alloy it also counts how the atoms share the space.", "Our own script averages the atoms' charges, and gives any maximum of the density on a bond between two like atoms of a non-metal or metalloid to those atoms.", "Electrons between the atoms, as in an electride, count as an atom's unless the density has a maximum there.", "The values leave out spin–orbit coupling."], "structure": {"cell": {"a": 11.161}, "sites": [["Cu", "4a", 0, 0, 0], ["Pd", "4c", 0.25, 0.25, 0.25], ["Pd", "16e", 0.6253, 0.6253, 0.6253], ["Te", "16e", 0.3847, 0.3847, 0.3847], ["Te", "16e", 0.868, 0.868, 0.868]], "relaxed_in": "r²SCAN+rVV10", "starting_structure": "a calculated one from the Alexandria database"}, "values": {"mean_charges_e": {"Cu": 0.18, "Pd": -0.15, "Te": 0.07}, "charges_of_unlike_sites_e": {"Pd1": -0.24, "Pd2": -0.13, "Te1": 0.16, "Te2": -0.01}, "mean_basin_volumes_Å3": {"Cu": 17.2, "Pd": 19.1, "Te": 29.4}}, "ground_state": {"method": "r²SCAN+rVV10", "program": "our DFT code", "energy_above_hull_meV_per_atom": 47, "magnetic_order": "none"}, "run_times": {"this_property": ["Our DFT code, r²SCAN+rVV10 single point with Bader charges (14 atoms, 7×7×7 k-mesh): 84 s on 4 vCPUs (Intel Xeon)."]}}